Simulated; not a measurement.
{"formula": "Ge4Se3S", "space_group": "P-1", "property": "orbital make-up of the electronic states", "method": {"name": "r²SCAN+rVV10, with Löwdin's projections of the states", "program": "our DFT code", "known_error": "In our tests on 61 crystals, our DFT code and VASP agreed within 0.05 eV on a centre and 1 point on a share nine times in ten, but another choice of orbitals often changes a share by 10 to 60% of itself, and typically moves a centre by 0.1 eV, or by 0.3 for an early metal's d and 0.7 for a metal's p."}, "notes": ["Our DFT code projects the states on free atoms' orbitals, made orthogonal by Löwdin's method, and our own script averages over energy, so counts and shares are approximate.", "A shell's centre is the mean energy of the middle 80% of its filled states, over all its element's atoms, and its marks are the means around their 10% and 90% points. Its count includes its share of the bonds, so a formally empty shell has one too.", "Energies are from the valence-band top, and states are counted down to −17 eV. A shell may have gaps between its marks, so its centre is a mean and needn't be a level. Weight in a distant band can pull a mark far out, and the centre too.", "The shares of the highest filled and the lowest empty state are means over any states that are degenerate with them. Those within 0.3 eV can differ, since a flatter band nearby can outweigh that state.", "The rest of the states lies in shells that aren't named, such as most elements' outer s, or in no orbital, as between the atoms.", "These states are calculated without spin–orbit coupling, which would split Se 4p.", "The remaining notes are on the crystal's structure and ground state.", "The gap in r²SCAN+rVV10 is typically 20 to 30% too narrow, by our tests."], "values": {"filled_shells": {"Ge 4s": {"electrons_per_atom": 1.8, "centre_eV": -6.89, "lower_mark_eV": -11.3, "upper_mark_eV": -1.1}, "Ge 4p": {"electrons_per_atom": 2.0, "centre_eV": null, "lower_mark_eV": null, "upper_mark_eV": -1.2}, "Se 4p": {"electrons_per_atom": 4.3, "centre_eV": -3.16, "lower_mark_eV": -7.2, "upper_mark_eV": -1.0}, "S 3p": {"electrons_per_atom": 4.4, "centre_eV": -3.57, "lower_mark_eV": -7.7, "upper_mark_eV": -1.2}}, "shares_within_0.3_eV_of_the_valence_band_top_percent": {"Se 4p": 51, "Ge 4s": 22, "Ge 4p": 14, "S 3p": 11, "the rest": 2}, "shares_within_0.3_eV_of_the_conduction_band_bottom_percent": {"Ge 4p": 61, "Se 4p": 13, "Ge 4s": 8, "S 3p": 4, "the rest": 14}, "shares_of_the_highest_filled_state_percent": {"Se 4p": 50, "Ge 4s": 20, "Ge 4p": 15, "S 3p": 13, "the rest": 3}, "shares_of_the_lowest_empty_state_percent": {"Ge 4p": 69, "Ge 4s": 9, "Se 4p": 7, "S 3p": 3, "the rest": 12}}, "structure": {"cell": {"a": 5.877, "b": 5.877, "c": 11.481, "alpha": 101.78, "beta": 102.24, "gamma": 100.62}, "sites": [["Ge", "2i", 0.1279, 0.2457, 0.1247], ["Ge", "2i", 0.2415, 0.6162, 0.6207], ["Ge", "2i", 0.244, 0.8698, 0.3799], ["Ge", "2i", 0.3624, 0.255, 0.8678], ["Se", "2i", 0.2074, 0.6968, 0.1511], ["Se", "2i", 0.2975, 0.8065, 0.8499], ["Se", "2i", 0.3034, 0.2988, 0.3547], ["S", "2i", 0.1889, 0.2113, 0.6501]], "relaxed_in": "r²SCAN+rVV10", "starting_structure": "an ordered model of a disordered alloy, made by putting other elements into a structure from the Materials Project or the Crystallography Open Database and relaxing it with the learned potential PET-OMat"}, "ground_state": {"method": "r²SCAN+rVV10", "program": "our DFT code", "energy_above_hull_meV_per_atom": 31, "magnetic_order": "none"}, "notes_on_the_results": {"notes": ["Part of Ge 4p lies far down, among the s bands, which pull its lower mark down to −12.5 eV, and can pull its centre too, which comes out at −4.06 eV, so neither is given as a value."]}, "run_times": {"this_property": ["Our DFT code, r²SCAN+rVV10 single point with density of states (16 atoms, 75 k-points, 500-point k-mesh for the density of states): 77 s on 16 vCPUs (AMD EPYC)."]}}